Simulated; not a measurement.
{"formula": "TlPr(SO4)2", "space_group": "R-3", "property": "refractive index and optical absorption", "method": {"name": "r²SCAN by independent particles, moved to HSE06's gap, without excitons, local fields, phonons or spin–orbit coupling", "program": "our DFT code", "known_error": "We have no test with 4f electrons held in the core, and in our tests on 54 other crystals with direct gaps over 1.2 eV, it missed the refractive index measured below the gap by 3% on average."}, "notes": ["If p, d or f levels of Tl form a band edge, spin–orbit coupling mixes them, which can brighten a weak or forbidden transition, though not one that parity forbids. The 4f electrons of Pr are held in the core, so every transition from or to them is missing, and the real crystal can absorb light below these onsets.", "The onsets share the error of HSE06's gap. In our tests on 56 compounds of Tl, Pb or Bi, HSE06 without spin–orbit coupling missed the measured gap by 0.5 eV on average, and was usually too wide.", "Coordinates of k are in the reciprocal axes of the conventional cell.", "The remaining notes are on the crystal's structure and ground state.", "Pr is calculated as trivalent, with its 4f electrons held in the core, so their moment and levels are left out. Its PAW file is pslibrary's, regenerated with an added f projector that was set by agreement with VASP.", "Pr's filled 4f level can really lie above the anions' bands, and narrow the gap greatly.", "The gap in r²SCAN is usually too narrow, unless a real 4f level lies inside it.", "With spin–orbit coupling a gap in r²SCAN is usually too narrow, so it needn't be nearer the real one than the gap without.", "The ground state's values with spin–orbit coupling are our DFT code's without it, plus the changes that VASP finds in r²SCAN, since our DFT code can't add it with our PAW files that hold 4f electrons in the core."], "caution": "Some of these results are doubtful; see the notes after them.", "structure": {"cell": {"a": 5.231, "c": 23.976}, "sites": [["Tl", "3a", 0, 0, 0], ["Pr", "3b", 0, 0, 0.5], ["S", "6c", 0, 0, 0.2483], ["O", "6c", 0, 0, 0.3087], ["O", "18f", 0.0018, 0.2673, 0.2259]], "relaxed_in": "r²SCAN", "starting_structure": "a calculated one from the Alexandria database"}, "values": {"refractive_index_at_long_wavelengths": 1.71, "electronic_permittivity": 2.91, "refractive_index_at_589_nm": 1.73, "refractive_index_at_589_nm_by_polarisation": {"across c": 1.72, "along c": 1.73}, "birefringence_at_long_wavelengths": 0.01, "birefringence_at_589_nm": 0.011, "abbe_number": 51, "onset_of_direct_absorption_at_1_per_μm_eV": 6.74, "onset_above_band_gap_eV": 0.18, "onset_of_direct_absorption_at_10_per_μm_eV": 6.94, "direct_absorption_at_589_nm_per_μm": 0, "efficiency_of_an_ideal_solar_cell_0.5_μm_thick_by_direct_absorption_percent": 0.0}, "ground_state": {"method": "r²SCAN", "program": "our DFT code", "energy_above_hull_meV_per_atom": 22, "magnetic_order_without_4f_moments": "none"}, "notes_on_the_results": {"notes": ["Every transition is moved up by 0.94 eV, which makes the least direct gap 6.73 eV, as in HSE06. The band gap in HSE06 is 6.57 eV, and without phonons nothing is absorbed between the two.", "The transition across r²SCAN's least direct gap, at the zone-boundary point k = (0.5, 0, 0.5), is weak: its Kane energy 2|p|²/m is 0.07 eV, as a mean over polarisations (0.10 across c and 0.03 along c). The first transition at that point whose mean Kane energy is 1 eV or more lies 0.69 eV higher.", "The polarisations' onsets lie close together: their spread, from where one reaches 1 per μm to where all do, is 0.02 eV.", "Up to 14 eV, the mean ε₂, smoothed by 0.1 eV, has 5 peaks, of which the lowest in energy and the most prominent are 3.7 at 7.7 eV, 2.8 at 8.6 eV, 4.7 at 9.7 eV and 3.9 at 11.6 eV.", "Spin–orbit coupling, which is left out, narrows the least direct gap by an estimated 0.18 eV, and may move the onsets by as much.", "The remaining notes are on the crystal's structure and ground state.", "The ground state's band edges weren't searched for again with spin–orbit coupling, so its gap with that may be too wide."]}, "run_times": {"this_property": ["Our DFT code, HSE06 single point with band energies (12 atoms, 32 k-points, bands at 1 k-point): 29 s on 16 vCPUs (Intel Xeon).", "Our DFT code, r²SCAN single point with independent-particle optics (12 atoms, 81 k-points, 90 bands, k·p interpolation between the k-points): 33 s on 4 vCPUs (Intel Xeon).", "Our DFT code, r²SCAN single point with independent-particle optics (12 atoms, 81 k-points, 1 k-point for the optics, 32 empty bands): 11 s on 4 vCPUs (Intel Xeon).", "Together these used 11 vCPU-minutes."]}}